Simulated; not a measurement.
{"material": "Os(0001) on CaWO₄(001) (scheelite structure)", "family": "metal films on oxides and halides", "design": {"metal": "Os(0001)", "substrate": "CaWO4(001)"}, "interface": "Os(0001) on CaWO₄(001) (scheelite structure)", "metal_structure": "hcp", "model": "A clean film on a clean face, at 0 K. It is strained to a common cell with at least six of its atoms to a layer, and never to a smaller one or a multiple of that, even where the two lattices match, so it usually meets the face at many different sites. The work of adhesion is the work to part them, or twice the metal's surface energy if that is less. The contact angle follows from it by the Young–Dupré equation.", "method": "r²SCAN+rVV10 with PAW at 450 eV, in the DFT code. The learned potential PET-MAD searched for the face's reconstruction and the film's placing, and DFT relaxed the lowest that it found, with the ceramic's lower half held and the film's outer layers rigid. There is no dipole correction. Each material's crystal and surface energy, and an insulator's band edges, were calculated once beforehand, and aren't among this design's timed runs.", "check_against_measurements": {"summary": "The work of adhesion was compared with published wetting, mostly read at second hand (Harding 1970, Ogino 1973, Li 1992, Gladkikh 2015, and others). Nearly all is of liquid drops, whose works were divided by 0.78, the median ratio of the liquids' measured tensions to the calculated surface energies. On 46 pairs, changes were 0.73 J/m² off, against 0.84 for predicting none, but changes of substrate alone were no better than predicting none, and Fe, Co and Ni on silica came out about 1 J/m² too low. So the least change is supported only for a change of metal. A single contact angle, fitted to all pairs, does better, at 0.60. Pairs that reacted in the laboratory were left out, though some are allowed here, such as Ti on MgO. The angle was not scored, and the height and the barrier are unchecked. Three pairs that were found later, on Y₂O₃ and BaTiO₃, were missed by 0.4 to 0.6 J/m², and leave those figures nearly as they are. Only 16 of the listed crystals were compared, so the rest are unchecked, as are films of Sb, Bi and compounds.", "properties": {"work of adhesion": {"bar": "missed, with an error in a change of 0.73 J/m² where at most 0.45 was allowed, and 73% of signs right where 80% were needed", "least_change_taken_as_resolved": "0.8 J/m²"}}, "failed": {"a work of adhesion's change between two substrates": "an error in a change of 0.68 J/m², against a bar of 0.45 and 0.60 for predicting no change"}}, "warnings": ["There is no Hubbard U, and no spin unless the metal is a magnet, so electrons that pass to the oxide's cations are poorly described."], "work_of_adhesion_J_per_m2": 0.79, "work_to_part_J_per_m2": 0.79, "work_to_part_before_sides_relax_J_per_m2": 1.42, "work_to_part_by_PET_MAD_J_per_m2": 0.36, "given_back_as_sides_relax_J_per_m2": {"film": 0.1, "ceramic": 0.53}, "contact_angle_degrees": 142, "metal_surface_energy_J_per_m2": 3.64, "ceramic_surface_energy_mean_of_both_faces_J_per_m2": 0.75, "first_layer_above_highest_ceramic_atom_angstrom": 2.07, "first_layer_to_nearest_ceramic_atom": {"Os–O": {"least_angstrom": 2.11, "mean_angstrom": 2.63, "film_atoms": 13, "film_atoms_near_the_least": 6, "near_means_within_angstrom": 0.35}, "Os–Ca": {"least_angstrom": 3.1, "mean_angstrom": 3.71, "film_atoms": 13, "film_atoms_near_the_least": 3, "near_means_within_angstrom": 0.35}, "Os–W": {"least_angstrom": 2.93, "mean_angstrom": 3.61, "film_atoms": 13, "film_atoms_near_the_least": 4, "near_means_within_angstrom": 0.35}}, "in_the_top_angstrom_of_a_cell_of_the_bare_face": "2 O", "area_angstrom2": 81.6, "film_principal_strains": [0.0448, -0.069], "angle_as_laid_between_film_shortest_in_plane_bond_and_face_shortest_repeat_degrees": 8.1, "k_mesh": [4, 3, 1], "electron_barrier_with_HSE06_edges_eV": 1.49, "ceramic_HSE06_gap_on_its_mesh_eV": 5.69, "barrier_range_over_the_middle_atoms_eV": 0.52, "barrier_definition": "The bulk's HSE06 conduction edge, lined up on the electrostatic potential at the slab's middle atoms, less the slab's r²SCAN+rVV10 Fermi level. The range is the span of those atoms' line-ups. That span is between single sites of a thin, relaxed slab, and isn't the mean's error. In 173 test designs the innermost atoms alone moved the mean by at most about 0.25 eV.", "bulk_HSE06_and_r2SCAN_edges_seconds_on_16_CPUs": 57, "crystals": ["CaWO₄ is indexed in I41/a, with a = 5.217 Å, c = 11.261 Å, as DFT relaxed it. It started from the Crystallography Open Database's entry 9009627, which PET-MAD relaxed first."], "structure_relaxed_by_PET_MAD": {"cell_angstrom": [[5.217, 5.217, 0.0], [-5.217, 10.433, 0.0], [0.0, 0.0, 30.039]], "elements": ["O", "O", "O", "O", "O", "O", "Ca", "Ca", "Ca", "W", "W", "W", "O", "O", "O", "O", "O", "O", "O", "O", "O", "O", "O", "O", "Ca", "Ca", "Ca", "W", "W", "W", "O", "O", "O", "O", "O", "O", "O", "O", "O", "O", "O", "O", "Ca", "Ca", "Ca", "W", "W", "W", "O", "O", "O", "O", "O", "O", "O", "O", "O", "O", "O", "O", "Ca", "Ca", "Ca", "W", "W", "W", "O", "O", "O", "O", "O", "O", "Os", "Os", "Os", "Os", "Os", "Os", "Os", "Os", "Os", "Os", "Os", "Os", "Os", "Os", "Os", "Os", "Os", "Os", "Os", "Os", "Os", "Os", "Os", "Os", "Os", "Os", "Os", "Os", "Os", "Os", "Os", "Os", "Os", "Os", "Os", "Os", "Os", "Os", "Os", "Os", "Os", "Os", "Os", "Os", "Os", "Os", "Os", "Os", "Os", "Os", "Os", "Os"], "positions_angstrom": [[-1.148, 11.318, 5.5], [4.069, 6.101, 5.5], [-1.148, 6.101, 5.5], [1.153, 4.341, 5.501], [1.153, 9.557, 5.501], [-4.063, 9.557, 5.501], [2.61, 2.612, 6.505], [2.61, 7.829, 6.505], [-2.606, 7.829, 6.505], [0.002, 0.004, 6.503], [0.002, 5.221, 6.503], [0.002, 10.437, 6.503], [-0.913, 14.364, 7.402], [-0.913, 3.931, 7.402], [-0.913, 9.147, 7.402], [0.915, 1.295, 7.402], [0.915, 6.512, 7.402], [0.915, 11.728, 7.402], [-1.743, 11.683, 8.287], [3.473, 6.466, 8.287], [-1.743, 6.466, 8.287], [1.745, 3.975, 8.285], [1.745, 9.191, 8.285], [-3.472, 9.191, 8.285], [0.001, 2.611, 9.237], [0.001, 7.827, 9.237], [0.001, 13.044, 9.237], [-2.607, 10.436, 9.245], [2.61, 5.219, 9.245], [-2.607, 5.219, 9.245], [3.867, 4.403, 10.221], [-1.349, 4.403, 10.221], [-1.349, 9.62, 10.221], [-3.867, 11.247, 10.221], [1.349, 6.03, 10.221], [1.349, 11.247, 10.221], [1.312, 3.38, 11.179], [1.342, 8.632, 11.166], [-3.873, 8.664, 11.187], [-1.302, 12.25, 11.2], [3.866, 7.011, 11.252], [-1.33, 7.019, 11.103], [0.026, 0.007, 12.114], [0.007, 5.186, 12.041], [0.002, 10.449, 12.077], [2.618, 2.615, 12.127], [2.594, 7.856, 12.164], [-2.585, 7.82, 12.082], [-3.319, 11.733, 13.11], [1.74, 6.602, 13.162], [1.756, 11.804, 13.022], [3.436, 3.9, 13.062], [-1.774, 3.922, 13.067], [-1.79, 9.072, 13.111], [0.93, 3.843, 14.08], [0.924, 9.064, 13.96], [-4.577, 9.195, 14.29], [-0.578, 11.646, 14.345], [4.346, 6.729, 14.253], [-0.93, 6.526, 13.823], [-2.563, 10.374, 14.946], [2.7, 5.206, 14.923], [-2.686, 5.293, 14.844], [0.05, 2.739, 15.171], [0.034, 7.71, 14.758], [0.034, 13.043, 15.28], [1.379, 1.734, 15.901], [1.04, 6.695, 15.829], [1.664, 12.477, 15.952], [-1.567, 13.683, 15.929], [-1.068, 4.0, 15.898], [-1.103, 8.557, 15.833], [5.943, 11.748, 18.009], [4.57, 9.319, 17.984], [3.452, 6.894, 18.083], [7.468, 9.724, 18.121], [4.229, 13.742, 18.012], [3.041, 11.331, 18.124], [1.835, 8.942, 18.089], [2.666, 15.74, 18.127], [1.443, 13.355, 17.95], [5.438, 16.12, 18.094], [1.083, 17.743, 17.971], [-0.177, 15.354, 18.09], [3.869, 18.174, 17.949], [5.738, 13.25, 20.156], [4.573, 10.855, 20.137], [3.363, 8.454, 20.189], [7.355, 11.254, 20.194], [4.163, 15.264, 20.181], [2.947, 12.877, 20.187], [1.739, 10.453, 20.209], [2.557, 17.299, 20.178], [1.328, 14.852, 20.185], [0.143, 12.468, 20.154], [6.114, 8.83, 20.147], [-0.236, 16.887, 20.174], [3.771, 19.676, 20.185], [5.887, 11.766, 22.384], [4.683, 9.358, 22.384], [3.479, 6.95, 22.384], [7.492, 9.759, 22.384], [4.282, 13.772, 22.384], [3.078, 11.364, 22.384], [1.874, 8.957, 22.384], [2.677, 15.778, 22.384], [1.473, 13.371, 22.384], [5.486, 16.18, 22.384], [1.072, 17.785, 22.384], [-0.132, 15.377, 22.384], [3.88, 18.186, 22.384], [5.753, 13.237, 24.54], [4.549, 10.83, 24.54], [3.345, 8.422, 24.54], [7.358, 11.231, 24.54], [4.148, 15.244, 24.54], [2.944, 12.836, 24.54], [1.74, 10.428, 24.54], [2.543, 17.25, 24.54], [1.339, 14.842, 24.54], [0.135, 12.435, 24.54], [6.154, 8.823, 24.54], [-0.266, 16.849, 24.54], [3.747, 19.658, 24.54]]}, "structure_relaxed_by_DFT": {"cell_angstrom": [[5.217, 5.217, 0.0], [-5.217, 10.433, 0.0], [0.0, 0.0, 30.039]], "elements": ["O", "O", "O", "O", "O", "O", "Ca", "Ca", "Ca", "W", "W", "W", "O", "O", "O", "O", "O", "O", "O", "O", "O", "O", "O", "O", "Ca", "Ca", "Ca", "W", "W", "W", "O", "O", "O", "O", "O", "O", "O", "O", "O", "O", "O", "O", "Ca", "Ca", "Ca", "W", "W", "W", "O", "O", "O", "O", "O", "O", "O", "O", "O", "O", "O", "O", "Ca", "Ca", "Ca", "W", "W", "W", "O", "O", "O", "O", "O", "O", "Os", "Os", "Os", "Os", "Os", "Os", "Os", "Os", "Os", "Os", "Os", "Os", "Os", "Os", "Os", "Os", "Os", "Os", "Os", "Os", "Os", "Os", "Os", "Os", "Os", "Os", "Os", "Os", "Os", "Os", "Os", "Os", "Os", "Os", "Os", "Os", "Os", "Os", "Os", "Os", "Os", "Os", "Os", "Os", "Os", "Os", "Os", "Os", "Os", "Os", "Os", "Os"], "positions_angstrom": [[-1.148, 11.318, 5.5], [4.069, 6.101, 5.5], [-1.148, 6.101, 5.5], [1.153, 4.341, 5.501], [1.153, 9.557, 5.501], [-4.063, 9.557, 5.501], [2.61, 2.612, 6.505], [2.61, 7.829, 6.505], [-2.606, 7.829, 6.505], [0.002, 0.004, 6.503], [0.002, 5.221, 6.503], [0.002, 10.437, 6.503], [-0.913, 14.364, 7.402], [-0.913, 3.931, 7.402], [-0.913, 9.147, 7.402], [0.915, 1.295, 7.402], [0.915, 6.512, 7.402], [0.915, 11.728, 7.402], [-1.743, 11.683, 8.287], [3.473, 6.466, 8.287], [-1.743, 6.466, 8.287], [1.745, 3.975, 8.285], [1.745, 9.191, 8.285], [-3.472, 9.191, 8.285], [0.001, 2.611, 9.237], [0.001, 7.827, 9.237], [0.001, 13.044, 9.237], [-2.607, 10.436, 9.245], [2.61, 5.219, 9.245], [-2.607, 5.219, 9.245], [3.867, 4.403, 10.221], [-1.349, 4.403, 10.221], [-1.349, 9.62, 10.221], [-3.867, 11.247, 10.221], [1.349, 6.03, 10.221], [1.349, 11.247, 10.221], [1.327, 3.393, 11.1], [1.362, 8.638, 11.1], [-3.856, 8.665, 11.13], [-1.32, 12.243, 11.133], [3.837, 7.004, 11.202], [-1.351, 7.003, 11.015], [0.028, 0.006, 12.137], [0.008, 5.169, 12.027], [-0.004, 10.457, 12.086], [2.61, 2.616, 12.077], [2.579, 7.854, 12.14], [-2.575, 7.808, 12.038], [-3.309, 11.722, 13.05], [1.708, 6.588, 13.116], [1.736, 11.808, 12.967], [3.456, 3.881, 13.01], [-1.765, 3.917, 13.026], [-1.789, 9.078, 13.048], [0.948, 3.79, 13.929], [0.94, 9.019, 13.834], [-4.565, 9.214, 14.214], [-0.555, 11.629, 14.291], [4.316, 6.728, 14.127], [-0.976, 6.563, 13.672], [-2.535, 10.387, 14.893], [2.69, 5.192, 14.847], [-2.706, 5.271, 14.777], [0.034, 2.734, 15.053], [0.025, 7.682, 14.653], [0.061, 13.053, 15.204], [1.366, 1.746, 15.792], [0.956, 6.596, 15.724], [1.72, 12.474, 15.829], [-1.569, 13.65, 15.84], [-0.982, 4.085, 15.77], [-1.106, 8.521, 15.728], [5.924, 11.767, 17.901], [4.577, 9.339, 17.859], [3.422, 6.9, 17.926], [7.502, 9.76, 17.987], [4.25, 13.76, 17.895], [2.991, 11.343, 17.984], [1.843, 8.971, 17.947], [2.639, 15.729, 17.989], [1.433, 13.377, 17.773], [5.421, 16.121, 17.957], [1.071, 17.757, 17.848], [-0.176, 15.373, 17.967], [3.842, 18.174, 17.853], [5.741, 13.262, 20.02], [4.527, 10.857, 19.983], [3.336, 8.454, 20.041], [7.355, 11.266, 20.025], [4.128, 15.274, 20.024], [2.924, 12.87, 20.055], [1.728, 10.462, 20.05], [2.529, 17.289, 20.024], [1.318, 14.86, 20.042], [0.129, 12.467, 20.021], [6.116, 8.849, 20.016], [-0.273, 16.891, 20.02], [3.74, 19.682, 20.041], [5.868, 11.765, 22.199], [4.664, 9.357, 22.199], [3.461, 6.949, 22.199], [7.473, 9.758, 22.199], [4.263, 13.771, 22.199], [3.059, 11.363, 22.199], [1.856, 8.956, 22.199], [2.658, 15.777, 22.199], [1.454, 13.37, 22.199], [5.467, 16.179, 22.199], [1.053, 17.784, 22.199], [-0.151, 15.376, 22.199], [3.862, 18.185, 22.199], [5.734, 13.236, 24.355], [4.531, 10.828, 24.355], [3.327, 8.421, 24.355], [7.34, 11.23, 24.355], [4.13, 15.242, 24.355], [2.926, 12.835, 24.355], [1.722, 10.427, 24.355], [2.524, 17.249, 24.355], [1.32, 14.841, 24.355], [0.117, 12.434, 24.355], [6.136, 8.822, 24.355], [-0.284, 16.848, 24.355], [3.728, 19.656, 24.355]]}, "run_times": ["search of a film's placings with PET-MAD (124 atoms): 240 s on 16 vCPUs (AMD EPYC).", "r²SCAN+rVV10 relaxation of a slab, 5 runs (52 to 124 atoms): 63 to 878 s each on 16 vCPUs (AMD EPYC, Intel Xeon).", "r²SCAN+rVV10 levels of a slab (124 atoms): 132 s on 16 vCPUs (AMD EPYC)."]}